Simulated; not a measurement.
{"fragment": "HCHO", "formula": "CH2O", "covered_by": "I*, 7 in the cell, or 6.2 a nm²", "face": "Mo(110)", "about": "Part of a network of reactions for the thermal atomic layer deposition of Mo on itself. The slab was cut from the crystal at rev-vdW-DF2's lattice (a = 3.149 Å), and is 6.7 Å thick, with its lowest 50% of atoms held. In rev-vdW-DF2's tests of this slab with Cl, CO and an adatom, a finer k-mesh than the energies' moved an energy of adsorption by up to 0.03 eV (1.5%), a wider cell (where the site was the same) by 0.02 eV (0.8%), and more held layers by 0.02 eV (0.9%), where the percentages are of those energies' mean size. ", "method": "Plane-wave PAW DFT in our DFT code. rev-vdW-DF2 made the structures and vibrations, from starts that learned potentials proposed, and r²SCAN+rVV10, optB88-vdW and RPBE are single points on those structures. optB88-vdW is close kin to rev-vdW-DF2, so their agreement shows little. RPBE has no dispersion, so it binds large fragments too weakly, to the slab and to each other. A star marks what is adsorbed. Energies are electronic, with no zero-point energy unless they say so. PET-MAD ran with D3 dispersion. The slab is Mo64, with its lowest 32 atoms held, in a cell of 1.12 nm² by 22.5 Å, with a dipole correction. Its k-mesh is 2×2 shifted for structures and 3×3 for energies, which are extrapolated from a Gaussian smearing of 0.2 eV. Each energy had a search for lower electronic states. rev-vdW-DF2's also tested for a magnet, and the other methods have spin only where it found one. In a bond or a structure the slab's atoms are marked (s) and the layer's (l), and z is from the slab's highest atom under the layer alone. Atoms count as bonded within 1.22 times the sum of their covalent radii plus 0.1 Å, and hollows of different stacking aren't told apart. Wavenumbers are with the slab held still, so by the reduced mass the stretch of a bond to one of its atoms is too low, by up to about half where that atom is much the lighter. The layer is held still too, so the stretch of a heavy atom's bond to one of its light atoms can be several times too low. The layer's copies are spectators, and whatever the equation names is added to them. Every structure has that same count, which stay whole on the slab but are arranged anew, and its energy is taken against the layer alone, as its own search arranged it, which needn't be the lowest way. What is added can squeeze the spectators into the rest of a small cell, which can cost more than on a wide face at this coverage. Only a metal atom that is added, bare or in a complex, may bond to spectators, and not if one of its ligands is their like. Any other bond to one counts as another species, and so as another step. Whether such a layer would form, or last at a process's temperature, isn't tested here.", "the_layer_alone_in_rev-vdW-DF2": {"copies_by_their_bonds": {"I to 3 Mo": 6, "I to 4 Mo": 1}}, "known_errors": ["Against 9 binding energies of H, O and small molecules on Ru, Rh and Ir, derived from measurements, the mean absolute error was 0.33 eV (29% of the mean size) in rev-vdW-DF2, 0.49 (43%) in r²SCAN+rVV10, 0.33 (29%) in optB88-vdW and 0.29 (25%) in RPBE. In rev-vdW-DF2, all of them were too strong. RPBE's error is mostly that of NH₃ and two alkanes, which it binds too weakly or not at all. In rev-vdW-DF2, 7 differences between them of over 0.2 eV (0.61 on average) were 25% off, and 100% had the right sign. So rev-vdW-DF2 missed our pass mark (0.2 eV and 25%, with differences under 50% off and 85% right in sign). Trends between faces are barely tested. No measured case had a halogen, a precursor or a large ligand, or was on Mo or a compound.", "That check is of clean faces. Among spectators only two values were checked, water's binding among O on Ru and CO's barrier to burning among O on Rh (with 0.44 of a layer, against the measured 0.5), and the mean absolute error was 0.18 eV (20% of the mean size) in rev-vdW-DF2, 0.33 (37%) in r²SCAN+rVV10, 0.18 (21%) in optB88-vdW and 0.27 (30%) in RPBE. These are too few for a pass.", "A lower arrangement may exist. A fragment that is no step's reactant has seldom had such a start.", "Of 161 random states and tops on covered faces, a search twice as long from another seed found one lower by over 0.1 eV for 29 (18%), by 1.12 eV at most, and only a higher one for 25. It found one for 1 of the 2 that had none.", "In 14 random cases with no spin in the narrower cells, VASP's r²SCAN+rVV10 gave the saddles' heights over their two ends within 0.008 eV of this program's on average (1.0% of their mean size), and 0.04 eV at worst."], "search": "The learned potential PET-MAD relaxed 72 starts, and then 32 changes to the lowest. Some were set aside, as it bonded to a spectator (1 start). Another learned potential relaxed the lowest again. DFT relaxed 4 of the proposed structures.", "reaction": "HCHO(g) → HCHO*", "its_energy_eV": {"covered": {"rev-vdW-DF2": -1.42, "r²SCAN+rVV10": -1.61, "optB88-vdW": -1.41, "RPBE": -0.32, "range": "1.29 eV, 108% of their mean size (0.20 eV without RPBE)", "signs": "agree"}, "clean": {"rev-vdW-DF2": -2.39, "r²SCAN+rVV10": -2.68, "optB88-vdW": -2.33, "RPBE": -1.57}}, "rise_from_the_clean_face_eV": {"rev-vdW-DF2": 0.97, "r²SCAN+rVV10": 1.07, "optB88-vdW": 0.92, "RPBE": 1.25, "range": "0.33 eV, 31% of their mean size (0.15 eV without RPBE)", "signs": "agree"}, "in_rev-vdW-DF2": {"bonded": "C to 1 Mo; O to 3 Mo", "bonded_on_the_clean_face": "C to 3 Mo; H to 1 Mo; O to 2 Mo", "bonds_to_the_slab_Å": {"C1–Mo(s)": [2.18], "O4–Mo(s)": [2.13, 2.19, 2.19]}, "own_bonds_Å": {"C1–H2": 1.1, "C1–H3": 1.1, "C1–O4": 1.43}, "bader_charge_e": -0.88, "bader_charges_e": {"C1": 0.18, "H2": 0.03, "H3": 0.03, "O4": -1.1}, "work_function_eV": {"the_layer_alone": 4.12, "with_it": 4.07}, "wavenumbers_cm-1": "221 226 338 399 431 634 831 1062 1117 1397 2966 3062", "to_the_nearest_spectators_Å": ["H3–I(l) 2.79", "H2–I(l) 2.79", "O4–I(l) 3.55"], "structure_Å": "C1 0.00 0.00 2.03; H2 -0.46 -0.80 2.62; H3 0.60 0.70 2.62; O4 -0.98 0.69 1.26; Mo(s) 0.35 -0.25 -0.11; Mo(s) -2.44 -0.27 -0.06; Mo(s) -0.56 2.39 -0.05; I(l) 3.18 1.69 2.23; I(l) -0.54 -3.56 2.23; I(l) -0.51 4.06 2.26"}, "run_times": ["a search for a fragment's layers with the learned potential PET-MAD (74 atoms): 528 s on 16 vCPUs (AMD EPYC).", "anneals by molecular dynamics, and relaxations with a learned potential, and not DFT (71 atoms): 73 s on one shared H100.", "relaxations with a learned potential, and not DFT, 2 runs (71 to 75 atoms): 1 to 2 s each on one shared H100.", "rev-vdW-DF2 relaxation of a slab in our DFT code, 8 runs (71 to 75 atoms): 49 to 130 s each on 16 vCPUs (AMD EPYC, Intel Xeon).", "rev-vdW-DF2 single point on a slab in our DFT code, with a search for lower electronic states, 4 runs (71 to 75 atoms): 50 to 1,018 s each on 16 vCPUs (AMD EPYC, Intel Xeon).", "a search for a fragment's poses with the learned potential PET-MAD (68 atoms): 79 s on 16 vCPUs (AMD EPYC).", "a search for a fragment's poses among spectators with the learned potential PET-MAD (75 atoms): 302 s on 16 vCPUs (Intel Xeon).", "r²SCAN+rVV10 single point on a slab in our DFT code, with a search for lower electronic states, 2 runs (71 to 75 atoms): 153 to 156 s each on 16 vCPUs (AMD EPYC).", "optB88-vdW single point on a slab in our DFT code, with a search for lower electronic states, 2 runs (71 to 75 atoms): 46 to 215 s each on 16 vCPUs (AMD EPYC, Intel Xeon).", "RPBE single point on a slab in our DFT code, with a search for lower electronic states, 2 runs (71 to 75 atoms): 42 to 68 s each on 16 vCPUs (AMD EPYC).", "rev-vdW-DF2 force constants of an adsorbate by finite differences in our DFT code (75 atoms): 496 s on 16 vCPUs (Intel Xeon)."]}